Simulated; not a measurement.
{"formula": "Ca3Ni3PdO8", "space_group": "R-3m", "property": "lattice thermal conductivity", "of": {"temperature_K": 600}, "method": {"name": "the phonons' Boltzmann equation with three-phonon, four-phonon and isotope scattering but none by spins, and wave-like tunnelling between branches, on forces from r²SCAN+U", "program": "The DFT code, phono3py 4.13 and FourPhonon 1.3, with our own scripts for the force constants", "known_error": "In our test of r²SCAN near 300 K on 44 crystals that are bonded in three dimensions, it lay typically 13% above single crystals' measured values and 50% above polycrystals', and one in ten was off by a factor of 2. None of those was a metal or a magnet, or held hydrogen."}, "notes": ["Ni and Pd are ordered here on sites with like surroundings, over which a real sample may mix them at random. The conductivity is the ordered model's. Scattering by disorder is left out, so the disordered alloy's may be several times lower, above all where it mixes unlike masses.", "The conductivity is a mean over directions, for the perfect lattice as it is at 0 K, whether or not that survives to this temperature.", "The force constants were fitted to the forces in 44 randomly displaced supercells, with Born charges found by perturbation theory with PBEsol+U, on the crystal as relaxed in that, with a U of 6.2 eV on Ni.", "The forces are those of the antiferromagnetic state that was calculated, at 0 K. Heat that the spins carry is left out, and so is their scattering of phonons. That scattering would lower the lattice's part, above all where the spins are disordered. In our test at 300 K, MnF₂, MnO and MnTe, and NiO and Fe₂O₃ with a U, came out at 0.7 to 1.4 times their measured conductivities, but Cr₂O₃ at 3.4 times.", "The strongest bonds set the cubic forces' share, which says little of a loosely held atom.", "The carriers' medians are weighted by the heat that each mode carries, and that of the free path needn't be the product of the other two. These medians follow whichever modes still carry the heat, so more scattering can raise them.", "Branches are counted from the lowest at each wavevector.", "The phonons' mesh has 441 wavevectors, and a listed mode's share of the heat is that of all its equivalent wavevectors together. The modes nearest Γ also stand for the longer waves that the mesh misses, so their shares, and those of the lowest frequencies, depend on the mesh.", "Tunnelling between branches is in the conductivity, and is left out of the shares of the heat and of the medians.", "An element's sites are numbered in the order in which the structure lists them.", "The heat capacity and the diffusivity too are the vibrations' alone.", "Wavevectors q are in the reciprocal axes of the conventional cell.", "The remaining notes are on the crystal's structure and ground state.", "In our tests on oxides of divalent Mn or Ni, the gap in r²SCAN with a U was mostly too narrow, by up to 1.8 eV.", "r²SCAN+U can choose the wrong magnetic order, or give one to a crystal that really has none."], "values": {"conductivity_W_per_m_K": 4.6, "conductivity_by_axis_W_per_m_K": {"a": 4.5, "b": 4.5, "c": 4.8}, "isotopically_pure_conductivity_W_per_m_K": 4.6, "conductivity_in_100_nm_grains_W_per_m_K": 3.5, "conductivity_by_axis_within_one_100_nm_grain_W_per_m_K": {"a": 3.6, "b": 3.6, "c": 3.4}, "frequency_below_which_heat_is_carried_in_100_nm_grains_cm-1": {"50%": 97, "90%": 233}, "percent_of_heat_by_the_lowest_three_branches_in_100_nm_grains": 74, "lattice_thermal_diffusivity_mm2_per_s": 1.4, "isochoric_heat_capacity_MJ_per_m3_K": 3.34, "heat_carriers": {"median_free_path_nm": 23, "median_speed_km_per_s": 3.6, "median_lifetime_ps": 6.3, "percent_of_heat_capacity_that_carries_half_the_heat": 0.65}, "frequency_below_which_heat_is_carried_cm-1": {"50%": 78, "90%": 209}, "percent_of_heat_by_frequency_cm-1": {"0 to 50": 25, "50 to 100": 37, "100 to 150": 22, "150 to 200": 5, "200 to 250": 5, "250 to 300": 2, "over 300": 4}, "percent_of_heat_by_branch": {"1": 31, "2": 23, "3": 27, "4": 4, "5": 1, "6": 1, "7 to 45": 13}, "modes_that_carry_the_most_heat": [{"branch": 3, "at": "q = (0, 0, 1/3)", "equivalent_wavevectors": 2, "frequency_cm-1": 48, "speed_km_per_s": 6.6, "lifetime_ps": 32, "percent_of_heat": 6.1}, {"branch": 2, "at": "q = (0, 1/7, 1/3)", "equivalent_wavevectors": 6, "frequency_cm-1": 44, "speed_km_per_s": 3.8, "lifetime_ps": 34, "percent_of_heat": 6.0}, {"branch": 1, "at": "q = (0, 1/7, 1/3)", "equivalent_wavevectors": 6, "frequency_cm-1": 41, "speed_km_per_s": 3.5, "lifetime_ps": 35, "percent_of_heat": 5.4}, {"branch": 3, "at": "q = (1/7, 0, 0)", "equivalent_wavevectors": 6, "frequency_cm-1": 61, "speed_km_per_s": 6.8, "lifetime_ps": 7.2, "percent_of_heat": 5.1}, {"branch": 1, "at": "q = (1/7, 1/7, 0)", "equivalent_wavevectors": 6, "frequency_cm-1": 57, "speed_km_per_s": 3.7, "lifetime_ps": 27, "percent_of_heat": 4.2}, {"branch": 3, "at": "q = (1/7, 0, 1/3)", "equivalent_wavevectors": 6, "frequency_cm-1": 76, "speed_km_per_s": 6.3, "lifetime_ps": 7.8, "percent_of_heat": 3.9}, {"branch": 1, "at": "q = (1/7, 0, 2/3)", "equivalent_wavevectors": 6, "frequency_cm-1": 65, "speed_km_per_s": 3.8, "lifetime_ps": 17, "percent_of_heat": 2.5}, {"branch": 1, "at": "q = (1/7, 0, 0)", "equivalent_wavevectors": 6, "frequency_cm-1": 34, "speed_km_per_s": 3.7, "lifetime_ps": 9.9, "percent_of_heat": 2.1}], "heat_capacity_weighted_anharmonic_linewidth_percent_of_frequency": 3.9, "cubic_forces_at_classical_thermal_displacements_percent_of_harmonic": 21, "four_phonon_percent_of_heat_carrying_phonons_scattering": 8, "tunnelling_percent_of_conductivity": 14}, "structure": {"cell": {"a": 6.257, "c": 15.488}, "sites": [["Ca", "9d", 0.5, 0, 0.5], ["Ni", "9e", 0.5, 0, 0], ["Pd", "3a", 0, 0, 0], ["O", "6c", 0, 0, 0.2584], ["O", "18h", 0.1598, 0.8402, 0.0687]], "relaxed_in": "r²SCAN+U (U = 2.4 eV on Ni)", "starting_structure": "a calculated one from the Alexandria database"}, "ground_state": {"method": "r²SCAN+U", "program": "dft", "energy_above_hull_meV_per_atom": 40, "magnetic_order": "antiferromagnetic"}, "notes_on_the_results": {"notes": ["The conductivity would be 8% higher without four-phonon scattering, and unchanged in the relaxation-time approximation.", "Our own correction for the longest sound waves, which phono3py's mesh samples poorly, gives 13% of the conductivity.", "The grains' walls are taken to scatter every phonon. The conductivity in grains includes 0.63 W/(m K) of tunnelling, which was calculated again with the walls' scattering added to the modes' widths. The values by axis within one grain include tunnelling.", "Tunnelling isn't calculated again for the mean values without four-phonon scattering and with one isotope of each element, but is held at 0.63 W/(m K).", "By the fitted force constants, the lowest optical mode at Γ is 119 cm⁻¹, moving the atoms mostly perpendicular to c, with 95% of its kinetic energy on Ca; and the lowest mode of the waves that double the cell, at q = (0, 0, 3/2), is 92 cm⁻¹, moving the atoms mostly perpendicular to c, with 88% of its kinetic energy on Ca and 12% on O (12% on O2). A mode can be low because its atoms are heavy, so these shares needn't show which atom is held most loosely.", "A separate calculation of its harmonic spectrum, by frozen waves, found no imaginary mode at its own wavevectors."]}, "run_times": {"this_property": ["Drawing of randomly displaced supercells: 2 s on 4 vCPUs (AMD EPYC).", "r²SCAN+U single point, 48 runs (spin-polarised): from 39 s (90 atoms, 6 k-points) to 7.5 min (150 atoms, 18 k-points) on 16 vCPUs (AMD EPYC), summing to 82 min.", "PBEsol+U single point (30 atoms, 32 k-points, spin-polarised): 16 s on 4 vCPUs (AMD EPYC).", "PBEsol+U single point (30 atoms, 108 k-points, spin-polarised): 16 s on 16 vCPUs (AMD EPYC).", "PBEsol+U relaxation (30 atoms, 32 k-points, spin-polarised, 6 steps): 13 s on 16 vCPUs (AMD EPYC).", "PBEsol+U single point with band energies, 3 runs (30 atoms, 108 k-points, spin-polarised): from 17 s (bands at 11 k-points) to 26 s (bands at 40 k-points) on 16 vCPUs (AMD EPYC), summing to 66 s.", "PBEsol+U DFPT permittivity and Born charges with their ground state (30 atoms, 49 k-points, further k-points of its own for the field's response, spin-polarised): 89 s on 16 vCPUs (AMD EPYC).", "phono3py and FourPhonon, phonon Boltzmann transport with three-phonon scattering and randomly sampled four-phonon processes, after a fit of force constants to given forces (15 atoms, 441 three-phonon q-points): 2.9 min on 16 vCPUs (Intel Xeon).", "Together these used 24 vCPU-hours."]}}